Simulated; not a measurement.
{"formula": "Mg2CoIr5B2", "space_group": "P4/mbm", "property": "relaxed structure and formation energy", "method": {"name": "r²SCAN", "program": "our DFT code", "known_error": "On magnetic metals in our tests, it missed measured formation enthalpies by 0.08 eV per atom and volumes by 2% on average. Its competing phases and elements may have used one too. Put on one zero, their energies agreed within 0.13 meV per atom in nine of ten, but about one magnetic run in fifty ended in another state."}, "notes": ["A learned potential took the relaxation's first steps, and DFT finished it. No distortion of lower symmetry was looked for, except any that an order of spins or orbitals brings, so the crystal may be unstable against one.", "The values with spin–orbit coupling rest on a further run, with no atom moved and the spins started along c. All the others leave it out. In our tests on six compounds, our DFT code and VASP differed by 0.01 eV per atom on average in the coupling's effect on the formation energy.", "The hull is built from a list of measured and predicted phases of these elements, in the same method. Most of those were relaxed by a learned potential and then loosely by DFT, which in a few left the potential's cell as it was.", "In our tests the cohesive energies of 22 transition metals missed by 0.4 eV per atom on average, and a compound carries its elements' errors in proportion.", "The states at the Fermi level are averaged over about 0.1 eV.", "A label such as Ir1 counts that element's sites, in the structure's order.", "Our list of phases has no other structure of this formula, so none was compared.", "r²SCAN puts the magnetic metals Cr, Fe and Co too low in energy beside many of their compounds, so one that has been made can seem unstable, most of all where that element is among its competing phases. In our tests, the formation energies of CoSb, Co₂P, Zr₂Co, HfCo₂, FeGe, FeSi and Cr₃Si lay about 0.1 to 0.2 eV per atom above measured ones, but those of Pt's alloys with Cr or Fe (CrPt₃, FePt, FePt₃ and Fe₃Pt) lay about as far below.", "r²SCAN can give a metal moments that are too large, or that the real one lacks, and can choose the wrong order."], "values": {"formation_energy_eV_per_atom": -0.435, "energy_above_hull_meV_per_atom": 0, "cohesive_energy_eV_per_atom": 6.05, "band_gap_eV": 0.0, "states_at_fermi_level_per_eV_per_atom": 0.35, "unenhanced_sommerfeld_coefficient_mJ_per_K2_per_mol_of_atoms": 0.81, "density_g_per_cm3": 14.16, "volume_Å3_per_atom": 12.78, "magnetic_order": "antiferromagnetic", "kind_of_order_is_decided_in_this_method": true, "net_moment_μB_per_formula_unit": 0.0, "formation_energy_with_spin_orbit_eV_per_atom": -0.415, "band_gap_with_spin_orbit_eV": 0.0, "states_at_fermi_level_with_spin_orbit_per_eV_per_atom": 0.37, "dimensions_of_bonding": 3, "is_polar": false, "nearest_neighbours_Å": {"Ir–B": 2.15, "Co–Ir": 2.57, "Mg–B": 2.61}, "neighbours": {"Mg": "3 B (1 at 2.61 and 2 at 2.88 Å), 10 Ir (2 at 2.75, 4 at 2.80 and 4 at 2.93 Å) and 2 Mg at 2.91 Å", "Co": "8 Ir at 2.57 Å and 2 Co at 2.91 Å", "Ir1": "4 B at 2.22 Å, 4 Mg at 2.75 Å and 6 Ir (4 at 2.76 and 2 at 2.91 Å)", "Ir2": "2 B at 2.15 Å (85° apart), 2 Co at 2.57 Å, 6 Ir at 2.76 to 3.00 Å and 4 Mg (2 at 2.80 and 2 at 2.93 Å)", "B": "6 Ir (4 at 2.15 and 2 at 2.22 Å) and 3 Mg (1 at 2.61 and 2 at 2.88 Å)"}, "shortest_distances_of_other_pairs_Å": {"Mg–Co": 3.46}, "lowest_mixture_of_other_formulas": [{"formula": "Mg6Ir11B6", "space_group": "Pmmm", "share_of_atoms": 0.767, "formation_energy_eV_per_atom": -0.522, "structure_is_by_analogy": true}, {"formula": "Ir", "share_of_atoms": 0.133}, {"formula": "Co", "share_of_atoms": 0.1}], "energy_above_that_mixture_meV_per_atom": -34}, "structure": {"cell": {"a": 9.376, "c": 2.908}, "sites": [["Mg", "4g", 0.1764, 0.6764, 0], ["Co", "2a", 0, 0, 0], ["Ir", "2c", 0, 0.5, 0.5], ["Ir", "8j", 0.0713, 0.2144, 0.5], ["B", "4g", 0.3735, 0.8735, 0]], "relaxed_in": "r²SCAN", "before_relaxation": {"source": "a calculated one from the Materials Project", "space_group": "P4/mbm", "cell": {"a": 9.447, "c": 2.897}, "sites": [["Mg", "4g", 0.1765, 0.6765, 0], ["Co", "2a", 0, 0, 0], ["Ir", "2c", 0, 0.5, 0.5], ["Ir", "8j", 0.0706, 0.2143, 0.5], ["B", "4g", 0.3736, 0.8736, 0]]}}, "notes_on_the_results": {"notes": ["The formation energy is relative to hcp Mg, ferromagnetic fcc Co (lower in r²SCAN than its usual form), fcc Ir and α-rhombohedral B.", "The relaxed crystal is itself among the listed phases, one from the Materials Project, and the Materials Project or the COD lists a sample in its space group."]}, "run_times": {"relaxation_and_ground_state": ["Our DFT code, r²SCAN single point, 15 runs: from 14 s (20 atoms, 162 k-points, light settings) to 11 min (80 atoms, 54 k-points, spin-polarised, light settings) on 4 vCPUs, summing to 33 min.", "Our DFT code, r²SCAN single point (40 atoms, 162 k-points, spin-polarised, light settings): 72 s on 16 vCPUs (AMD EPYC).", "Our DFT code, r²SCAN relaxation (20 atoms, 144 k-points, spin-polarised, 6 steps): 5 s on one H100 GPU.", "Our DFT code, r²SCAN relaxation, 2 runs (spin-polarised): 1.9 min (40 atoms, 72 k-points, 5 steps) and 4.3 min (20 atoms, 352 k-points, 4 steps) on 4 vCPUs (AMD EPYC).", "Our DFT code, r²SCAN single point with band energies (40 atoms, 180 k-points, bands at 72 k-points, spin-polarised): 6.4 min on 16 vCPUs (Intel Xeon).", "Our DFT code, r²SCAN single point with density of states (40 atoms, 45 k-points, 360-point k-mesh for the density of states, spin-polarised): 2.4 min on 4 vCPUs (AMD EPYC 9R45).", "Our DFT code, r²SCAN+SOC single point with density of states (40 atoms, 45 k-points, 360-point k-mesh for the density of states): 27 min on 16 vCPUs (AMD EPYC).", "Together these used 12 vCPU-hours and 5 s of an H100."]}}